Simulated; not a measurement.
{"formula": "Mg4CdS5", "space_group": "I-4m2", "property": "band gap under pressure", "method": {"name": "r²SCAN, from cells of slightly less and more volume with the shape and atoms relaxed, at 0 K", "program": "dft", "known_error": "In our tests of r²SCAN on nine mostly stiff crystals without moments, the gap's dE/d ln V was on average 1.0 eV from the measured one and its dE/dP 7 meV per GPa, though a soft crystal's error per GPa can be many times that."}, "notes": ["The remaining notes are on the crystal's structure and ground state.", "The gap in r²SCAN is typically 20 to 30% too narrow, by our tests."], "values": {"gap_slope_with_pressure_meV_per_GPa": 66.1, "gap_slope_with_log_volume_eV": -3.96, "least_direct_gap_slope_with_log_volume_eV": -3.96, "hydrostatic_bulk_modulus_GPa": 59.9}, "structure": {"cell": {"a": 4.037, "c": 28.479}, "sites": [["Mg", "4e", 0, 0, 0.2009], ["Mg", "4e", 0, 0, 0.3974], ["Cd", "2a", 0, 0, 0], ["S", "2c", 0, 0.5, 0.25], ["S", "4f", 0, 0.5, 0.054], ["S", "4f", 0, 0.5, 0.6518]], "relaxed_in": "r²SCAN", "starting_structure": "a calculated one, made by putting other elements into a structure from the Materials Project or the Crystallography Open Database and relaxing it with the learned potential PET-OMat"}, "ground_state": {"method": "r²SCAN", "program": "dft", "energy_above_hull_meV_per_atom": 27, "band_gap_eV": 3.25, "magnetic_order": "none"}, "notes_on_the_results": {"notes": ["With 2% less and more volume (steps of 0.02 in ln V), and the shape and atoms relaxed, the pressure changes by +1.25 and −1.15 GPa, which is a bulk modulus of 59.9 GPa. Each 1% of volume changes a by 0.33% and c by 0.34%.", "The r²SCAN gap changes by +80 meV when squeezed and by −79 meV when stretched, so dE/d ln V is −3.96 eV and dE/dP is 66.1 meV per GPa.", "The gap stays direct, so the least direct gap has nearly the same slope.", "The remaining notes are on the crystal's structure and ground state.", "Another structure of this formula, one from Alexandria in space group P3m1, lies 6 meV per atom below the crystal."]}, "run_times": {"this_property": ["r²SCAN relaxation in a fixed cell, 5 runs (10 atoms, 243 k-points): from 8 s (1 step) to 13 s (2 steps) on 16 vCPUs (AMD EPYC), summing to 51 s.", "r²SCAN single point with band energies, 3 runs (10 atoms, 49 k-points, bands at 34 k-points): 12 s each on 4 vCPUs (AMD EPYC), summing to 36 s.", "Together these used 16 vCPU-minutes."]}}